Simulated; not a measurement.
{"formula": "Ra2BrCl3", "space_group": "P-4m2", "property": "electric field gradients and quadrupole couplings", "method": {"name": "r²SCAN+rVV10", "program": "dft", "known_error": "In our tests on 74 crystals, 83 quadrupole couplings of various elements lay typically 10% from the measured ones, and within 25% four times in five, though small ones can be far off."}, "notes": ["The gradients are for atoms at rest. Vzz is the tensor's principal value of largest size. A coupling is the size of eQVzz/h, for the isotope's tabulated quadrupole moment Q (Stone, IAEA, INDC(NDS)-0833, 2021). A site's number counts its element's sites in the structure's order.", "We haven't compared a gradient at Ra with measurement, so the known error doesn't cover it.", "The values leave out spin–orbit coupling.", "The remaining notes are on the crystal's structure and ground state.", "Nearly all the compounds of Ra from which the hull is built are copies of like elements' compounds, so a missing competing phase is likelier than usual.", "The gap of a halide in r²SCAN+rVV10 is typically 25 to 35% too narrow, by our tests.", "With spin–orbit coupling a gap in r²SCAN+rVV10 is usually too narrow, so it needn't be nearer the real one than the gap without."], "caution": "Some of these results are doubtful; see the notes after them.", "values": {"sites": {"Ra": {"Vzz_1e21_V_per_m2": -1.53, "asymmetry": 0.94}, "Br": {"Vzz_1e21_V_per_m2": 0.72, "asymmetry": 0.0, "isotope": "79Br", "quadrupole_coupling_size_MHz": 5.39, "highest_NQR_line_MHz": 2.7}, "Cl1": {"Vzz_1e21_V_per_m2": 0.46, "asymmetry": 0.0, "Vzz_axis": "along c", "isotope": "35Cl", "quadrupole_coupling_size_MHz": 0.899, "highest_NQR_line_MHz": 0.45}, "Cl2": {"Vzz_1e21_V_per_m2": -0.32, "asymmetry": 0.0, "Vzz_axis": "along c", "isotope": "35Cl", "quadrupole_coupling_size_MHz": 0.634, "highest_NQR_line_MHz": 0.317}, "Cl3": {"Vzz_1e21_V_per_m2": -0.41, "asymmetry": 0.0, "Vzz_axis": "along c", "isotope": "35Cl", "quadrupole_coupling_size_MHz": 0.817, "highest_NQR_line_MHz": 0.409}}}, "structure": {"cell": {"a": 5.355, "c": 7.575}, "sites": [["Ra", "2g", 0, 0.5, 0.2572], ["Br", "1a", 0, 0, 0], ["Cl", "1b", 0.5, 0.5, 0], ["Cl", "1c", 0.5, 0.5, 0.5], ["Cl", "1d", 0, 0, 0.5]], "relaxed_in": "r²SCAN+rVV10", "starting_structure": "a guess, made by putting other elements into another crystal's structure, with its cell estimated from like compounds, by learned potentials and a fit to DFT's volumes"}, "ground_state": {"method": "r²SCAN+rVV10", "program": "dft", "energy_above_hull_meV_per_atom": 45, "magnetic_order": "none"}, "notes_on_the_results": {"notes": ["By Löwdin's projections, Cl1's p orbital along the axis of Vzz holds 1.84 electrons, and the two across it 1.84 each on average; Cl2's p orbital along the axis of Vzz holds 1.84 electrons, and the two across it 1.83 each on average; Cl3's p orbital along the axis of Vzz holds 1.84 electrons, and the two across it 1.83 each on average. These counts move charge from anions to cations, so they compare only between sites with like neighbours, and to about 0.03 electron. In our tests an imbalance of under 0.2 electron followed the gradient poorly.", "Where the asymmetry is near 1, Vzz's sign and axis say little."]}, "run_times": {"this_property": ["r²SCAN+rVV10 single point with electric field gradients (6 atoms, 245 k-points): 31 s on 4 vCPUs (Intel Xeon).", "r²SCAN+rVV10 single point (6 atoms, 245 k-points): 45 s on 4 vCPUs (Intel Xeon).", "Together these used 5.1 vCPU-minutes."]}}